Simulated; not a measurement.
{"fragment": "Ni(CH2CHCH2)Cp", "formula": "NiC8H10", "covered_by": "H*, 8 in the cell, or 7.6 a nm²", "abbreviations": {"Cp": "cyclopentadienyl, C5H5"}, "face": "δ-Ni₂Si(100)", "about": "Part of a network of reactions for the thermal atomic layer deposition of Ni2Si on itself. The slab was cut from the crystal at rev-vdW-DF2's lattice (a = 5.016, b = 3.715, c = 7.040 Å), and is 6.9 Å thick, with its lowest 44% of atoms held and Ni outermost. In rev-vdW-DF2 it had the lowest surface energy, by only 1 to 3%, of 57 endings of 9 low-index faces that aren't polar, each in its smallest cell, at chemical potentials midway between those of the film's equilibria with its two neighbouring solids. In rev-vdW-DF2's tests of this slab with Cl, CO and an adatom, a finer k-mesh than the energies' moved an energy of adsorption by up to 0.007 eV (0.5%), a wider cell (where the site was the same) by 0.009 eV (0.7%), and more held layers by 0.07 eV (5.0%), where the percentages are of those energies' mean size. The film is taken to be this form of the crystal, though it may grow in another, or be amorphous.", "method": "Plane-wave PAW DFT in our DFT code. rev-vdW-DF2 made the structures and vibrations, from starts that learned potentials proposed, and r²SCAN+rVV10, optB88-vdW and RPBE are single points on those structures. optB88-vdW is close kin to rev-vdW-DF2, so their agreement shows little. RPBE has no dispersion, so it binds large fragments too weakly, to the slab and to each other. A star marks what is adsorbed. Energies are electronic, with no zero-point energy unless they say so. PET-MAD ran with D3 dispersion. The slab is Ni48Si24, with its lowest 32 atoms held, in a cell of 1.05 nm² by 25 Å, with a dipole correction. Its k-mesh is 2×2 shifted for structures and 3×3 for energies, which are extrapolated from a Gaussian smearing of 0.2 eV. Each energy had a search for lower electronic states. rev-vdW-DF2's also tested for a magnet, and the other methods have spin only where it found one. In a bond or a structure the slab's atoms are marked (s) and the layer's (l), and z is from the slab's highest atom under the layer alone. Atoms count as bonded within 1.22 times the sum of their covalent radii plus 0.1 Å, and hollows of different stacking aren't told apart. Wavenumbers are with the slab held still, so by the reduced mass the stretch of a bond to one of its atoms is too low, by up to about half where that atom is much the lighter. The layer is held still too, so the stretch of a heavy atom's bond to one of its light atoms can be several times too low. The layer's copies are spectators, and whatever the equation names is added to them. Every structure has that same count, which stay whole on the slab but are arranged anew, and its energy is taken against the layer alone, as its own search arranged it, which needn't be the lowest way. What is added can squeeze the spectators into the rest of a small cell, which can cost more than on a wide face at this coverage. Only a metal atom that is added, bare or in a complex, may bond to spectators, and not if one of its ligands is their like. Any other bond to one counts as another species, and so as another step. Whether such a layer would form, or last at a process's temperature, isn't tested here.", "the_layer_alone_in_rev-vdW-DF2": {"copies_by_their_bonds": {"H to 2 Ni": 4, "H to 1 Ni and 1 Si": 4}}, "known_errors": ["Against 9 binding energies of H, O and small molecules on Ru, Rh and Ir, derived from measurements, the mean absolute error was 0.33 eV (29% of the mean size) in rev-vdW-DF2, 0.49 (43%) in r²SCAN+rVV10, 0.33 (29%) in optB88-vdW and 0.29 (25%) in RPBE. In rev-vdW-DF2, all of them were too strong. RPBE's error is mostly that of NH₃ and two alkanes, which it binds too weakly or not at all. In rev-vdW-DF2, 7 differences between them of over 0.2 eV (0.61 on average) were 25% off, and 100% had the right sign. So rev-vdW-DF2 missed our pass mark (0.2 eV and 25%, with differences under 50% off and 85% right in sign). Trends between faces are barely tested. No measured case had a halogen, a precursor or a large ligand, or was on Mo or a compound.", "In all 26 whole reactions that were checked against tabulated enthalpies (of metal halides, carbonyls and RuO₄), all four methods put the way from the gaseous precursor to the film too far uphill, by a mean 1.6 to 1.9 eV a molecule (47% to 57% of the mean size). Their spread doesn't show this error, and how it's shared among the steps is unknown.", "That check is of clean faces. Among spectators only two values were checked, water's binding among O on Ru and CO's barrier to burning among O on Rh (with 0.44 of a layer, against the measured 0.5), and the mean absolute error was 0.18 eV (20% of the mean size) in rev-vdW-DF2, 0.33 (37%) in r²SCAN+rVV10, 0.18 (21%) in optB88-vdW and 0.27 (30%) in RPBE. These are too few for a pass.", "A lower arrangement may exist. A fragment that is no step's reactant has seldom had such a start.", "Of 161 random states and tops on covered faces, a search twice as long from another seed found one lower by over 0.1 eV for 29 (18%), by 1.12 eV at most, and only a higher one for 25. It found one for 1 of the 2 that had none.", "In 14 random cases with no spin in the narrower cells, VASP's r²SCAN+rVV10 gave the saddles' heights over their two ends within 0.008 eV of this program's on average (1.0% of their mean size), and 0.04 eV at worst."], "search": "The learned potential PET-MAD relaxed 56 starts, and then 32 changes to the lowest. The starts brought the free molecule down onto the layer or into a hole in it, or took its poses from the clean face, so a lower form may lie behind a barrier. Some were set aside, as two spectators came within bonding distance (1 start); it broke up (1 start). Another learned potential relaxed the lowest again. DFT relaxed 6 of the proposed structures.", "reaction": "Ni(CH2CHCH2)Cp(g) → Ni(CH2CHCH2)(Cp)*", "its_energy_eV": {"covered": {"rev-vdW-DF2": -1.9, "r²SCAN+rVV10": -2.26, "optB88-vdW": -1.78, "RPBE": 0.27, "range": "2.53 eV, 163% of their mean size (0.48 eV without RPBE)", "signs": "differ, but only by RPBE's"}, "clean": {"rev-vdW-DF2": -3.25, "r²SCAN+rVV10": -3.56, "optB88-vdW": -3.1, "RPBE": -1.29}}, "rise_from_the_clean_face_eV": {"rev-vdW-DF2": 1.35, "r²SCAN+rVV10": 1.3, "optB88-vdW": 1.32, "RPBE": 1.57, "range": "0.27 eV, 19% of their mean size (0.05 eV without RPBE)", "signs": "agree"}, "entrance": "PET-MAD pressed the molecule through the layer onto the slab and lifted it off in several ways, and DFT relaxed only the highest point of the lowest one or two, with the height of its centre held and springs that keep its bonds from stretching far, which can raise it. A point whose layer then moved by over 0.8 Å is passed over, so the easiest way in may be lower. It lay 3.0 Å from the slab, and at -0.41 eV against the free molecule in rev-vdW-DF2. So no clear barrier over the gas was seen, but the potential may hide one further in.", "in_rev-vdW-DF2": {"bonded": "Ni to 4 Ni and 2 Si; C to 2 Ni; C to 1 Ni (×5)", "bonded_on_the_clean_face": "Ni to 3 Ni and 2 Si; C to 2 Ni; C to 1 Ni (×5)", "bonds_to_the_slab_Å": {"Ni1–Si(s)": [2.32, 2.36], "Ni1–Ni(s)": [2.62, 2.67, 2.71, 2.76], "C2–Ni(s)": [2.04, 2.3], "C5–Ni(s)": [2.32], "C10–Ni(s)": [2.18], "C12–Ni(s)": [2.12], "C16–Ni(s)": [2.11], "C18–Ni(s)": [2.18]}, "own_bonds_Å": {"C2–C5": 1.44, "Ni1–C7": 2.05, "C5–C7": 1.43, "C10–C12": 1.41, "Ni1–C14": 2.08, "C12–C14": 1.48, "C14–C16": 1.48, "C10–C18": 1.48, "C16–C18": 1.41}, "bader_charge_e": -0.46, "bader_charges_e": {"Ni1": 0.18, "C2": -0.22, "C5": -0.09, "C7": -0.14, "C10": -0.12, "C12": -0.11, "C14": -0.11, "C16": -0.12, "C18": -0.12}, "work_function_eV": {"the_layer_alone": 5.42, "with_it": 4.14}, "wavenumbers_cm-1": "84 96 120 127 157 173 181 188 229 262 282 325 347 368 438 473 567 610 715 729 732 737 767 771 811 861 867 889 890 939 960 970 973 1003 1020 1043 1057 1159 1199 1224 1252 1304 1349 1358 1387 1399 1462 2641 3022 3034 3039 3047 3084 3090 3106 3117 3119", "to_the_nearest_spectators_Å": ["H9–H(l) 2.05", "H9–H(l) 2.19", "H3–H(l) 2.34"], "structure_Å": "Ni1 0.00 0.00 0.69; C2 -0.15 -3.36 1.60; H3 -1.14 -3.79 1.93; H4 0.66 -4.07 1.80; C5 0.07 -2.01 2.01; H6 1.06 -1.78 2.42; C7 -0.98 -1.04 2.17; H8 -0.97 -0.39 3.04; H9 -1.97 -1.39 1.91; C10 1.97 3.14 1.91; H11 2.18 4.20 2.11; C12 0.74 2.49 2.12; H13 -0.14 2.95 2.56; C14 0.98 1.03 2.20; H15 0.54 0.56 3.09; C16 2.44 0.86 2.11; H17 2.95 0.00 2.54; C18 3.04 2.12 1.90; H19 4.08 2.36 2.10; Ni(s) -0.49 -0.57 -1.82; Ni(s) 1.19 1.27 -1.34; Si(s) -0.98 1.66 -0.60; Si(s) 1.71 -0.88 -0.68; Ni(s) -2.54 -0.01 -0.38; Ni(s) 0.12 -2.54 -0.24; Ni(s) -1.87 -4.08 0.25; Ni(s) 0.66 3.30 0.17; Ni(s) 3.23 0.82 0.16; H(l) -3.54 -0.61 0.85; H(l) -3.02 -3.02 0.90; H(l) -2.70 -5.24 0.96"}, "notes": ["Ni(CH2CHCH2)(Cp)* is bound differently on the clean face (Ni to 3 Ni and 2 Si; C to 2 Ni; C to 1 Ni (×5)), so the two faces' values are of unlike states."], "doubts": ["Some of these results are doubtful; see the notes after them."], "notes_on_the_results": {"doubts": ["Ni(CH2CHCH2)(Cp)* has a ring that lies on the surface, and holds its Ni by only one carbon, so it's well on the way to splitting.", "Ni(CH2CHCH2)(Cp)* on the clean face has a ring that lies on the slab, and holds its Ni by only one carbon, so it's well on the way to splitting."]}, "run_times": ["a search for a fragment's layers with the learned potential PET-MAD (97 atoms): 1,831 s on 16 vCPUs (AMD EPYC).", "anneals by molecular dynamics, and relaxations with a learned potential, and not DFT (80 atoms): 147 s on one shared H100.", "relaxations with a learned potential, and not DFT, 2 runs (80 to 99 atoms): 1 s each on one shared H100.", "rev-vdW-DF2 relaxation of a slab in our DFT code, 11 runs (80 to 99 atoms): 53 to 642 s each on 16 vCPUs (AMD EPYC, Intel Xeon).", "rev-vdW-DF2 single point on a slab in our DFT code, with a search for lower electronic states, 8 runs (80 to 99 atoms): 33 to 368 s each on 16 vCPUs (AMD EPYC, Intel Xeon).", "a search for a fragment's poses with the learned potential PET-MAD (91 atoms): 1,487 s on 16 vCPUs (AMD EPYC).", "a search for a fragment's poses among spectators with the learned potential PET-MAD (99 atoms): 1,160 s on 16 vCPUs (AMD EPYC).", "r²SCAN+rVV10 single point on a slab in our DFT code, with a search for lower electronic states, 4 runs (80 to 99 atoms): 155 to 277 s each on 16 vCPUs (AMD EPYC, Intel Xeon).", "optB88-vdW single point on a slab in our DFT code, with a search for lower electronic states, 4 runs (80 to 99 atoms): 47 to 137 s each on 16 vCPUs (AMD EPYC, Intel Xeon).", "RPBE single point on a slab in our DFT code, with a search for lower electronic states, 4 runs (80 to 99 atoms): 37 to 57 s each on 16 vCPUs (AMD EPYC, Intel Xeon).", "rev-vdW-DF2 force constants of an adsorbate by finite differences in our DFT code, 4 runs (99 atoms): 526 to 1,667 s each on 16 vCPUs (Intel Xeon).", "rev-vdW-DF2 relaxation with a molecule's height held in our DFT code, with the learned potential PET-MAD choosing the steps, 2 runs (99 atoms): 192 to 201 s each on 16 vCPUs (AMD EPYC)."]}